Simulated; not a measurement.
{"material": "LaSn₃ on Si(110)", "family": "metallic compounds on silicon and germanium", "design": {"semiconductor": "Si", "face": "(110)", "contact": "LaSn3"}, "name": "LaSn₃ on Si(110)", "semiconductor": "Si", "semiconductor_face": "(110)", "contact": "LaSn3", "contact_structure": "relaxed from COD 5910073", "contact_space_group": "Pm-3m", "spin": "none, so any magnetic order is left out", "terminating_element": null, "segregated_element": null, "method": "Periodic cells of alternating semiconductor and contact, each with two interfaces and its own orientation of the contact, which takes the strain. The learned potential PET-MAD chose each cell's endings and arrangement. Our DFT code then relaxed all but the semiconductor's middle in r²SCAN (PAW, 480 eV). A barrier joins r²SCAN's Fermi level to the bulk's HSE06 band edges through the electrostatic potential in that middle, with spin–orbit coupling in the valence edge. It and the interface energy are means of the cell's two interfaces. The interface energy is against the bulk semiconductor and the strained contact, whose strain energy is the learned potential's, at the chemical potentials given, which are in the middle of any range that is left free, and against the pure element for any added atoms. That with no reservoir has each cell at the potentials that favour it least, of those that the two crystals allow. A relaxation has settled once its forces are under 0.12 eV/Å and the next step promises under 0.03 eV, or once they are under 0.35 eV/Å and two steps have gained under 0.03 eV.", "check_against_measurements": {"summary": "This method failed its comparison with measurements on such contacts. Against published barriers of 12 compound contacts on Si and Ge, half of them sputtered nitrides and most with one reading, it was 0.30 eV off (root mean square). The difference between two contacts was 0.36 eV off, which is worse than the 0.26 eV of predicting none, and had the right sign in only 7 of 18 pairs that differ by 0.2 eV or more. Three of the nitrides, including the worst miss, had an amorphous layer at the interface, which the calculation lacks, but it fails without them too. SiGe and interface energies are unchecked. So these values are this method's, and aren't known to be a real contact's.", "properties": {}}, "notes": ["with one cell, the barrier is that of the arrangement found, and another search could give a different one", "every interface is clean and at 0 K; the search lets the outer 3 to 4 Å of each crystal mix, which for a reactive metal can take up most or all of the contact, as that may be only 11 Å thick", "the search is short and can miss the lowest arrangement, and the barriers have no image lowering or band bending", "the k-mesh is shifted to leave out the zone's centre, so states at a band's very edge aren't sampled; a negative barrier means that the Fermi level lies in the band, and its size is rough", "VASP supplied the band edges' small steps from the k-mesh to the true extrema, and the spin–orbit shift"], "electron_barrier_eV": 0.57, "hole_barrier_eV": 0.55, "hse06_band_gap_eV": 1.12, "interface_energy_J_per_m2": 0.84, "interface_energy_with_no_reservoir_J_per_m2": 1.51, "values_are": "means over the cells", "cells_without_a_result": 0, "barrier_standard_error_eV": 0.14, "barrier_standard_error_is": "from the 0.14 eV by which such a contact's cells usually scatter", "chemical_potentials_against_the_elements_eV": {"Si": 0.0, "La": -1.31, "Sn": -0.44}, "cells": [{"contact_face": "(110)", "contact_strains_percent": [-1.8, -1.8], "area_angstrom2": 62.8, "formula": "La12Si75Sn24", "electron_barrier_eV": 0.57, "hole_barrier_eV": 0.55, "interface_energy_J_per_m2": 0.84, "rough_electron_barriers_at_the_semiconductors_upper_and_lower_faces_from_the_field_in_its_middle_eV": [0.49, 0.66], "depth_of_the_deepest_atom_whose_bonding_differs_from_the_bulks_angstrom": 3.7, "k_mesh": [4, 4, 1], "largest_force_eV_per_angstrom": 0.042, "relaxation_settled": true, "thickest_mixed_layer_angstrom": 0.8, "contact_atoms": 36, "contact_atoms_over_3.6_angstrom_from_the_semiconductors": 25, "structure_from_the_learned_potential": {"lattice_angstrom": [[3.846, 5.44, 0.0], [-7.693, 5.44, 0.0], [-1.953, 2.149, 40.471]], "species": ["Sn", "Sn", "Sn", "Sn", "La", "La", "Sn", "Si", "La", "Si", "Si", "Si", "Si", "Si", "Si", "Si", "Si", "Si", "Si", "Si", "Si", "Si", "Si", "Si", "Si", "Si", "Si", "Si", "Si", "Si", "Si", "Si", "Si", "Si", "Si", "Si", "Si", "Si", "Si", "Si", "Si", "Si", "Si", "Si", "Si", "Si", "Si", "Si", "Si", "Si", "Si", "Si", "Si", "Si", "Si", "Si", "Si", "Si", "Si", "Si", "Si", "Si", "Si", "Si", "Si", "Si", "Si", "Si", "Si", "Si", "Si", "Si", "Si", "Si", "Si", "Si", "Si", "Si", "Si", "Si", "La", "Si", "Si", "Si", "Sn", "La", "La", "Sn", "Sn", "Sn", "Sn", "Sn", "Sn", "La", "La", "Sn", "Sn", "Sn", "Sn", "Sn", "Sn", "La", "La", "Sn", "Sn", "Sn", "Sn", "Sn", "Sn", "La", "La"], "cartesian_positions_angstrom": [[-0.48, 3.666, -15.927], [-4.373, 6.36, -15.62], [1.402, 6.097, -15.748], [-2.656, 8.952, -15.298], [-3.398, 3.332, -14.241], [0.267, 1.158, -13.914], [-0.723, 5.608, -13.641], [-2.104, 9.612, -12.694], [-3.57, 6.755, -12.334], [-4.187, 9.891, -11.697], [1.75, 2.83, -11.646], [-2.064, 2.508, -11.622], [-0.261, 4.079, -11.542], [-4.322, 3.391, -11.094], [-1.758, 6.97, -9.743], [-5.756, 6.858, -9.701], [-3.87, 5.368, -9.669], [-7.67, 5.464, -9.628], [1.914, 6.76, -9.607], [-0.017, 5.417, -9.602], [-5.746, 8.167, -7.722], [-1.915, 8.17, -7.71], [-1.943, 2.711, -7.697], [-3.828, 9.537, -7.71], [-3.838, 4.116, -7.668], [-0.008, 4.053, -7.695], [-1.91, 6.807, -5.78], [-5.766, 6.812, -5.784], [-1.926, 1.355, -5.77], [-3.841, 5.464, -5.75], [0.006, 0.002, -5.774], [0.001, 5.429, -5.776], [-3.846, 4.08, -3.846], [-3.846, 9.519, -3.846], [0.0, 4.08, -3.846], [-1.923, 8.159, -3.846], [1.923, 2.72, -3.846], [-1.923, 2.72, -3.846], [-1.923, 6.8, -1.923], [-5.77, 6.8, -1.923], [-1.923, 1.36, -1.923], [-3.846, 5.44, -1.923], [0.0, 0.0, -1.923], [0.0, 5.44, -1.923], [-3.846, 4.08, 0.0], [-3.846, 9.519, 0.0], [0.0, 4.08, 0.0], [-1.923, 8.159, 0.0], [1.923, 2.72, 0.0], [-1.923, 2.72, 0.0], [-1.923, 6.8, 1.923], [-5.77, 6.8, 1.923], [-1.923, 1.36, 1.923], [-3.846, 5.44, 1.923], [0.0, 0.0, 1.923], [0.0, 5.44, 1.923], [-3.846, 4.08, 3.846], [-3.846, 9.519, 3.846], [0.0, 4.08, 3.846], [-1.923, 8.159, 3.846], [1.923, 2.72, 3.846], [-1.923, 2.72, 3.846], [-1.936, 6.783, 5.769], [-5.773, 6.803, 5.769], [-1.922, 1.372, 5.797], [-3.856, 5.422, 5.768], [-0.005, 0.006, 5.75], [0.002, 5.438, 5.801], [-3.823, 9.495, 7.66], [-1.825, 2.652, 7.808], [-3.831, 3.989, 7.636], [1.918, 2.776, 7.668], [-1.921, 8.098, 7.716], [0.009, 4.173, 7.814], [-0.273, 0.654, 8.736], [-5.836, 6.689, 9.466], [-2.347, 1.819, 10.026], [-3.924, 5.264, 9.58], [-2.093, 6.775, 9.674], [-0.159, 5.434, 9.87], [2.326, 4.049, 10.753], [-0.027, 1.32, 11.006], [-3.862, 3.506, 11.22], [-2.295, 8.233, 11.51], [0.786, 6.06, 12.946], [-1.273, 3.421, 12.81], [-5.24, 5.839, 12.687], [-2.08, 6.643, 13.699], [1.783, 3.446, 14.204], [-0.349, 0.584, 14.531], [-4.101, 3.408, 14.663], [-5.187, 5.959, 16.158], [-1.335, 3.224, 16.2], [-3.311, 8.645, 16.264], [0.532, 5.908, 16.328], [-4.238, 3.231, 17.864], [-0.376, 0.55, 17.831], [-2.374, 5.891, 17.886], [1.507, 3.2, 17.967], [-3.3, 8.574, 19.624], [0.526, 5.899, 19.623], [-5.258, 5.846, 19.614], [-1.439, 3.184, 19.66], [-2.387, 5.914, 21.315], [1.494, 3.142, 21.239], [-4.312, 3.154, 21.411], [-0.445, 0.471, 21.298], [-5.282, 5.932, 22.991], [-1.298, 2.994, 23.139], [-3.419, 8.7, 23.016], [0.533, 5.782, 22.959]]}, "structure_relaxed_in_r2scan": {"lattice_angstrom": [[3.846, 5.44, 0.0], [-7.693, 5.44, 0.0], [-2.044, 2.116, 40.58]], "species": ["Sn", "Sn", "Sn", "Sn", "La", "La", "Sn", "Si", "La", "Si", "Si", "Si", "Si", "Si", "Si", "Si", "Si", "Si", "Si", "Si", "Si", "Si", "Si", "Si", "Si", "Si", "Si", "Si", "Si", "Si", "Si", "Si", "Si", "Si", "Si", "Si", "Si", "Si", "Si", "Si", "Si", "Si", "Si", "Si", "Si", "Si", "Si", "Si", "Si", "Si", "Si", "Si", "Si", "Si", "Si", "Si", "Si", "Si", "Si", "Si", "Si", "Si", "Si", "Si", "Si", "Si", "Si", "Si", "Si", "Si", "Si", "Si", "Si", "Si", "Si", "Si", "Si", "Si", "Si", "Si", "La", "Si", "Si", "Si", "Sn", "La", "La", "Sn", "Sn", "Sn", "Sn", "Sn", "Sn", "La", "La", "Sn", "Sn", "Sn", "Sn", "Sn", "Sn", "La", "La", "Sn", "Sn", "Sn", "Sn", "Sn", "Sn", "La", "La"], "cartesian_positions_angstrom": [[-0.492, 3.676, -15.894], [-4.403, 6.305, -15.769], [1.342, 6.147, -15.716], [-2.61, 8.994, -15.436], [-3.44, 3.374, -14.21], [0.311, 1.079, -13.982], [-0.79, 5.63, -13.64], [-2.116, 9.602, -12.677], [-3.527, 6.863, -12.367], [-4.241, 9.946, -11.74], [1.718, 2.834, -11.712], [-2.073, 2.458, -11.636], [-0.285, 4.08, -11.548], [-4.355, 3.329, -11.106], [-1.739, 6.906, -9.683], [-5.796, 6.874, -9.739], [-3.946, 5.339, -9.684], [-7.691, 5.452, -9.644], [1.896, 6.753, -9.594], [-0.002, 5.365, -9.583], [-5.748, 8.139, -7.733], [-1.931, 8.164, -7.687], [-1.951, 2.706, -7.697], [-3.843, 9.53, -7.719], [-3.851, 4.102, -7.655], [-0.006, 4.03, -7.672], [-1.912, 6.797, -5.769], [-5.774, 6.808, -5.783], [-1.929, 1.356, -5.769], [-3.85, 5.46, -5.748], [-0.001, -0.007, -5.782], [0.004, 5.422, -5.77], [-3.846, 4.08, -3.846], [-3.846, 9.519, -3.846], [0.0, 4.08, -3.846], [-1.923, 8.159, -3.846], [1.923, 2.72, -3.846], [-1.923, 2.72, -3.846], [-1.923, 6.8, -1.923], [-5.77, 6.8, -1.923], [-1.923, 1.36, -1.923], [-3.846, 5.44, -1.923], [0.0, 0.0, -1.923], [0.0, 5.44, -1.923], [-3.846, 4.08, 0.0], [-3.846, 9.519, 0.0], [0.0, 4.08, 0.0], [-1.923, 8.159, 0.0], [1.923, 2.72, 0.0], [-1.923, 2.72, 0.0], [-1.923, 6.8, 1.923], [-5.77, 6.8, 1.923], [-1.923, 1.36, 1.923], [-3.846, 5.44, 1.923], [0.0, 0.0, 1.923], [0.0, 5.44, 1.923], [-3.846, 4.08, 3.846], [-3.846, 9.519, 3.846], [0.0, 4.08, 3.846], [-1.923, 8.159, 3.846], [1.923, 2.72, 3.846], [-1.923, 2.72, 3.846], [-1.93, 6.774, 5.769], [-5.757, 6.808, 5.763], [-1.919, 1.381, 5.792], [-3.85, 5.414, 5.768], [0.003, 0.017, 5.745], [0.01, 5.436, 5.804], [-3.781, 9.473, 7.619], [-1.816, 2.618, 7.819], [-3.818, 3.972, 7.632], [1.946, 2.792, 7.642], [-1.905, 8.066, 7.735], [0.004, 4.155, 7.813], [-0.201, 0.641, 8.681], [-5.78, 6.695, 9.429], [-2.417, 1.886, 10.051], [-3.905, 5.254, 9.56], [-2.089, 6.76, 9.714], [-0.153, 5.443, 9.878], [2.367, 4.073, 10.717], [-0.035, 1.383, 10.924], [-3.934, 3.489, 11.175], [-2.372, 8.23, 11.548], [0.728, 6.101, 12.879], [-1.317, 3.435, 12.736], [-5.286, 5.831, 12.598], [-2.086, 6.647, 13.787], [1.739, 3.474, 14.151], [-0.361, 0.643, 14.495], [-4.074, 3.497, 14.645], [-5.206, 5.997, 16.186], [-1.321, 3.214, 16.178], [-3.332, 8.681, 16.174], [0.465, 5.928, 16.259], [-4.321, 3.264, 17.879], [-0.429, 0.562, 17.792], [-2.444, 5.953, 17.931], [1.496, 3.212, 17.915], [-3.331, 8.601, 19.587], [0.556, 5.896, 19.644], [-5.338, 5.904, 19.69], [-1.469, 3.198, 19.612], [-2.405, 5.943, 21.268], [1.384, 3.169, 21.368], [-4.324, 3.192, 21.386], [-0.543, 0.49, 21.355], [-5.285, 5.882, 23.068], [-1.347, 3.045, 23.072], [-3.416, 8.658, 23.009], [0.444, 5.876, 23.047]]}}], "notes_on_the_results": {"notes": ["the search could add or remove atoms at the chemical potentials given, as if from a reservoir, and the interface energy includes what that gained; had the two crystals been their only source, with pure elements left over, the same cells would give 1.51 J/m², or less if those elements reacted in turn"]}, "run_times": ["structure search with the learned potential PET-MAD (111 atoms): 676 s on 16 vCPUs (AMD EPYC).", "r²SCAN relaxation in our DFT code (111 atoms): 137 s on 16 vCPUs (AMD EPYC).", "r²SCAN single point in our DFT code (111 atoms): 240 s on 16 vCPUs (AMD EPYC)."]}